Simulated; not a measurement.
{"formula": "CdSiP2", "space_group": "I-42d", "property": "the elastic constants, and the bulk, shear and Young's moduli", "method": {"name": "small strains, starting from the crystal as relaxed in r²SCAN+D4", "program": "our DFT code", "run_in": "r²SCAN+D4", "as_run": ["Our DFT code strained the relaxed crystal, in r²SCAN+D4."], "in_general": "The cell is strained slightly along each independent direction, its atoms are relaxed, and the elastic constants are read from the stresses, in the ground state's own method and magnetic order. The moduli are Hill's means for a dense polycrystal at 0 K. They say how a perfect crystal gives at first, and nothing of when it yields or breaks. Our DFT code, VASP or ABINIT gives the forces and stresses, and our own scripts fit the constants to them. Outside our DFT code they also relax the atoms, and they correct VASP's stress for its cutoff."}, "notes": ["Our DFT code strained the relaxed crystal, in r²SCAN+D4."], "structure": {"cell": {"a": 5.675, "c": 10.44}, "sites": [["Cd", "4a", 0, 0, 0], ["Si", "4b", 0, 0, 0.5], ["P", "8d", 0.2958, 0.25, 0.125]], "relaxed_in": "r²SCAN+D4", "starting_structure": "a calculated one from the Open Quantum Materials Database"}, "values": {"bulk_modulus_in_GPa": 85, "shear_modulus_in_GPa": 43, "Young's_modulus_in_GPa": 110}, "notes_on_the_results": {"notes": ["Elastic constants in GPa (atoms relaxed under strains of about 1%, x along a and y in the plane of a and b): C₁₁ = 130, C₁₂ = 61.1, C₁₃ = 69.2, C₃₃ = 111, C₄₄ = 58.2, C₆₆ = 54.6.", "A polycrystal, by Hill's mean: bulk modulus 85.4 GPa, shear modulus 42.7 GPa, Young's modulus 110 GPa, Poisson's ratio 0.29.", "A scan of these strained cells with the program dftd4 found no sharp step in D4."]}, "run_times": {"this_calculation": ["Our DFT code, r²SCAN+D4 relaxation in a fixed cell for the elastic constants, 2 runs (8 atoms, 5×5×5 k-mesh): 22 s (6 steps) and 53 s (5 steps) on 16 vCPUs (AMD EPYC).", "Our DFT code, r²SCAN+D4 relaxation in a fixed cell for the elastic constants, 3 runs (8 atoms, 5×5×5 k-mesh): from 14 s (2 steps) to 50 s (5 steps) on 4 vCPUs (Intel Xeon), summing to 1.9 min.", "dftd4, D4 dispersion coefficients under strain (8 atoms): 1 s on 4 vCPUs (Intel Xeon).", "Together these used 27 vCPU-minutes."]}}